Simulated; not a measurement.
{"material": "amorphous SiO₂/largely crystalline HfO₂ with an oxide layer of Sn, at 3.6×10¹⁴ cations/cm²", "family": "thinner and thicker dipole layers between amorphous silica and largely crystalline hafnia", "design": {"dopant": "Sn", "codopant": null, "share": 50, "cations": 4}, "added_cations_1e14_per_cm2": {"Sn": 3.63}, "method": "Learned potentials made this structure. NEP89 quenched the two films, and PET-MAD relaxed them, and then, with every mass set to 25 u, melted the middle of the stack at 5000 K, held it at 3200 K for 4.5 ps, cooled it to 1400 K in 9 ps and then to 100 K, and relaxed it. r²SCAN at 500 eV (PAW, Γ point, dipole correction) then relaxed it for up to 12 steps, towards 0.12 eV/Å. Atoms tagged 0 stayed where the potentials put them, and those tagged 2 moved as one body. The undoped stacks' and crystalline oxides' values were calculated beforehand in the DFT code, with the same PAW files. A threshold shift is the vacuum step of a blank, which is the same stack with a layer of HfO₂, less this stack's. The blank's layer has as many cations as this one. What HSE06 adds to the blank is taken from a blank with eight. No cell was tested for whether bonds still join the silica to the hafnia.", "check_against_measurements": "At this dose the method failed its check. With La, Al and Y, mean shifts from the blank were 0.165 V off, where predicting no shift gives 0.166, though the three came out in the measured order. From the stack with no layer, which wasn't the check's zero, they were 0.05 V off. The measured values were interpolated or scaled from other doses, and the other elements and quantities are unchecked at this one. No measured shift was compared for Sn.", "limits": "There is no silicon channel, gate metal or fixed charge, and the layer was put at the interface by hand. The potentials have no explicit long-range electrostatics. PET-MAD's energies favour large dipoles more than r²SCAN's do, so it probably exaggerates differences between layers. The slab's free faces can set its gap. The melt's height is fixed by an assumed volume for each oxide, which the added thickness mostly repeats.", "note": "This is one small glass. Its step scatters from glass to glass by 0.6 to 1.2 V, depending on the layer, so only the mean of many is a prediction. A state's shares are as the DFT code divides it among the atoms, and another division would give other shares.", "zero_of_the_shifts": "The blank only adds HfO₂ to HfO₂, which should shift nothing, yet its vacuum step lies 0.21 ± 0.05 V from that of the stack with no layer, for an unknown cause. So the zero of these shifts is unsure by about that much, and those from the blank were mostly more negative than the measured ones. This layer's mean shift is negative from the blank and positive from the stack with no layer, so the calculation doesn't show which way it moves a threshold.", "threshold_shift_of_all_cells_V": {"mean": -0.082, "standard_error": 0.066, "cells": 118, "mean_from_the_stack_with_no_layer": 0.111}, "r2SCAN": {"vacuum_step_hafnia_less_silica_eV": 0.338, "slab_gap_eV": 0.95, "highest_filled_state_shares": {"Si": 0.0, "O": 0.96, "Hf": 0.04, "Sn": 0.0}, "lowest_empty_state_shares": {"Si": 0.06, "O": 0.53, "Hf": 0.03, "Sn": 0.38}, "threshold_shift_V": -1.269, "largest_force_left_eV_per_angstrom": 0.098, "dopants": {"Sn": {"effective_coordination_number": 4.31, "oxygen_bond_angstrom": 1.986, "share_of_its_oxygens_on_Si": 0.41, "share_of_its_oxygens_on_Hf": 0.65}}, "Si_O_Si_bridges": 42, "oxygens_on_one_Si": 12, "O_O_bonds": 0}, "structure_from_the_learned_potentials": {"cell_angstrom": [10.5, 10.5, 28.0], "elements": "Si O Si O O Si Si O Si O O O O Si O Si O O O O Si O Si O O Si Si Si O O O O Si O O Si O O O Si O O O Si O Si O O O O O O O Si Si O O O O O O O Si Si Si O Si O O Si O O O Hf O O O Hf Hf O Hf O O O O O O O O O O Hf O O O Hf O O O Hf O O O O O Hf O O O Hf O Hf O Hf Hf O Hf O O O O O Hf Hf O Hf Hf O O O Hf O Hf Hf O O Hf O O O Hf O Hf Hf Sn Sn O O O O Sn O Sn O O O", "tags": "000011000110111111111010000111101010110101001101010011001110000000001100122111212212122122211111112122112221221221221211122211112212211221222111111111111111", "positions_angstrom": [[4.75, 7.036, 8.724], [2.42, 5.132, 5.978], [0.911, 1.338, 6.243], [9.968, 1.146, 5.474], [5.427, 0.264, 15.33], [7.305, 5.627, 9.404], [4.015, 5.354, 6.356], [6.361, 6.863, 8.934], [9.177, 10.267, 5.907], [7.862, 8.978, 10.38], [4.529, 10.253, 11.666], [8.077, 5.046, 8.077], [2.113, 3.954, 13.125], [3.592, 0.856, 10.74], [6.252, 4.572, 10.09], [9.365, 9.57, 10.515], [2.406, 4.703, 10.54], [7.215, 0.535, 12.443], [4.398, 0.966, 9.345], [10.416, 8.544, 9.877], [1.237, 4.649, 9.432], [4.184, 5.686, 7.965], [2.198, 0.131, 14.633], [8.884, 2.545, 8.189], [4.571, 6.675, 5.568], [6.017, 2.934, 6.331], [1.333, 4.062, 6.572], [7.131, 1.746, 11.376], [3.168, 9.339, 14.51], [6.949, 4.949, 12.624], [2.282, 10.4, 10.669], [9.097, 10.41, 7.547], [9.833, 3.25, 11.483], [2.568, 8.235, 5.587], [3.226, 2.298, 11.356], [8.727, 3.839, 7.216], [9.723, 9.796, 12.067], [6.875, 1.011, 9.948], [7.56, 3.459, 6.126], [8.393, 5.623, 12.261], [10.188, 4.301, 6.579], [8.335, 2.762, 11.125], [1.618, 2.688, 5.737], [0.97, 7.788, 8.94], [0.672, 6.132, 9.081], [10.283, 0.536, 12.922], [4.386, 8.223, 7.664], [10.471, 1.994, 12.256], [6.209, 0.022, 7.583], [9.614, 0.575, 9.92], [0.701, 8.116, 7.405], [10.209, 9.089, 5.387], [0.097, 3.683, 10.128], [2.999, 3.867, 11.792], [6.171, 10.5, 5.953], [0.667, 1.459, 7.843], [8.286, 6.055, 10.667], [4.393, 4.66, 12.074], [2.478, 7.88, 9.442], [5.818, 1.536, 5.492], [7.659, 10.104, 5.377], [1.819, 3.884, 8.093], [4.148, 8.184, 6.041], [5.887, 1.155, 8.693], [1.2, 8.951, 6.101], [4.926, 4.071, 5.939], [9.696, 1.158, 8.433], [5.078, 9.391, 5.452], [9.619, 4.556, 12.423], [5.872, 4.253, 11.639], [1.77, 10.483, 6.113], [5.759, 2.565, 7.902], [1.448, 4.483, 18.849], [4.383, 2.512, 22.198], [0.383, 9.515, 20.61], [7.658, 4.18, 18.906], [1.263, 0.098, 13.34], [7.864, 9.494, 17.857], [7.049, 7.762, 21.096], [2.479, 2.671, 17.068], [4.385, 6.01, 22.197], [3.24, 0.762, 22.62], [7.893, 0.894, 16.418], [5.682, 7.76, 22.568], [4.794, 7.889, 10.37], [0.385, 6.014, 20.61], [5.633, 9.514, 20.612], [4.451, 7.028, 15.299], [0.43, 4.261, 22.565], [8.159, 2.512, 20.807], [8.161, 6.012, 20.805], [7.2, 10.274, 14.49], [7.797, 7.771, 18.875], [1.2, 10.478, 15.93], [3.936, 5.763, 17.887], [2.403, 7.32, 14.605], [8.186, 8.855, 15.65], [1.607, 0.767, 18.94], [8.489, 4.262, 22.618], [2.062, 6.157, 17.816], [5.63, 2.513, 20.611], [3.241, 7.763, 22.619], [0.535, 7.827, 14.639], [6.074, 8.933, 17.253], [0.38, 2.511, 20.607], [9.634, 2.511, 22.195], [3.238, 4.262, 22.623], [2.526, 8.052, 16.668], [5.68, 4.261, 22.567], [9.637, 9.511, 22.198], [7.296, 0.594, 18.955], [9.634, 6.011, 22.195], [0.433, 0.763, 22.567], [4.477, 9.021, 16.209], [1.798, 4.262, 21.094], [2.911, 9.513, 20.808], [9.923, 1.042, 16.112], [5.633, 6.011, 20.61], [3.52, 10.467, 17.227], [5.795, 2.64, 17.294], [9.681, 2.329, 17.742], [8.491, 0.764, 22.622], [4.385, 9.512, 22.197], [7.048, 0.762, 21.097], [9.959, 9.878, 17.577], [1.477, 9.553, 17.886], [4.951, 5.375, 16.284], [6.829, 5.736, 16.725], [2.908, 2.513, 20.809], [2.912, 6.011, 20.808], [7.542, 2.326, 18.099], [5.681, 0.764, 22.569], [1.797, 0.761, 21.093], [2.077, 3.521, 15.069], [1.999, 5.514, 15.767], [8.16, 9.512, 20.814], [1.8, 7.762, 21.094], [0.336, 2.621, 15.319], [8.491, 7.759, 22.622], [0.432, 7.763, 22.566], [7.047, 4.262, 21.094], [9.586, 6.308, 16.841], [4.25, 1.767, 16.434], [8.112, 5.969, 18.165], [1.024, 2.602, 18.512], [9.268, 7.277, 15.131], [1.581, 7.79, 18.902], [9.24, 0.581, 14.198], [8.628, 6.785, 13.34], [4.202, 3.713, 15.428], [6.271, 9.196, 11.497], [2.663, 7.415, 12.635], [3.044, 8.618, 11.188], [2.992, 1.537, 14.707], [5.881, 2.641, 11.825], [6.463, 8.768, 13.398]]}, "structure_after_r2SCAN": {"cell_angstrom": [10.5, 10.5, 28.0], "elements": "Si O Si O O Si Si O Si O O O O Si O Si O O O O Si O Si O O Si Si Si O O O O Si O O Si O O O Si O O O Si O Si O O O O O O O Si Si O O O O O O O Si Si Si O Si O O Si O O O Hf O O O Hf Hf O Hf O O O O O O O O O O Hf O O O Hf O O O Hf O O O O O Hf O O O Hf O Hf O Hf Hf O Hf O O O O O Hf Hf O Hf Hf O O O Hf O Hf Hf O O Hf O O O Hf O Hf Hf Sn Sn O O O O Sn O Sn O O O", "tags": "000011000110111111111010000111101010110101001101010011001110000000001100122111212212122122211111112122112221221221221211122211112212211221222111111111111111", "positions_angstrom": [[4.75, 7.036, 8.724], [2.42, 5.132, 5.978], [0.911, 1.338, 6.243], [9.968, 1.146, 5.474], [5.737, 0.599, 15.058], [7.34, 5.658, 9.402], [4.015, 5.354, 6.356], [6.361, 6.863, 8.934], [9.177, 10.267, 5.907], [7.891, 8.99, 10.53], [4.623, 10.27, 11.613], [8.077, 5.046, 8.077], [2.234, 4.062, 13.021], [3.653, 0.885, 10.721], [6.372, 4.546, 10.109], [9.408, 9.575, 10.554], [2.5, 4.743, 10.457], [7.375, 0.546, 12.44], [4.397, 0.946, 9.296], [10.39, 8.522, 9.862], [1.284, 4.684, 9.412], [4.184, 5.686, 7.965], [2.535, 0.25, 14.464], [8.884, 2.545, 8.189], [4.571, 6.675, 5.568], [6.017, 2.934, 6.331], [1.333, 4.062, 6.572], [7.225, 1.771, 11.388], [3.509, 9.463, 14.273], [7.051, 5.047, 12.636], [2.349, 10.433, 10.671], [9.097, 10.41, 7.547], [9.93, 3.299, 11.454], [2.568, 8.235, 5.587], [3.359, 2.353, 11.3], [8.727, 3.839, 7.216], [9.917, 9.842, 12.058], [6.873, 1.075, 9.958], [7.56, 3.459, 6.126], [8.503, 5.694, 12.23], [10.188, 4.301, 6.579], [8.446, 2.757, 11.142], [1.618, 2.688, 5.737], [0.97, 7.788, 8.94], [0.702, 6.148, 9.059], [10.524, 0.625, 12.827], [4.386, 8.223, 7.664], [10.702, 2.054, 12.104], [6.209, 0.022, 7.583], [9.606, 0.566, 9.912], [0.701, 8.116, 7.405], [10.209, 9.089, 5.387], [0.124, 3.757, 10.08], [3.12, 3.929, 11.705], [6.171, 10.5, 5.953], [0.667, 1.459, 7.843], [8.354, 6.098, 10.634], [4.507, 4.717, 12.003], [2.465, 7.952, 9.401], [5.818, 1.536, 5.492], [7.659, 10.104, 5.377], [1.819, 3.884, 8.093], [4.148, 8.184, 6.041], [5.887, 1.155, 8.693], [1.2, 8.951, 6.101], [4.926, 4.071, 5.939], [9.696, 1.158, 8.433], [5.078, 9.391, 5.452], [9.7, 4.597, 12.399], [5.999, 4.285, 11.666], [1.77, 10.483, 6.113], [5.759, 2.565, 7.902], [2.014, 4.604, 18.642], [4.984, 2.671, 21.969], [0.983, 9.675, 20.381], [8.09, 4.347, 18.693], [1.505, 0.2, 13.243], [8.381, 9.668, 17.702], [7.65, 7.921, 20.866], [2.877, 2.785, 16.875], [4.986, 6.17, 21.968], [3.84, 0.922, 22.391], [8.301, 1.07, 16.302], [6.283, 7.92, 22.339], [4.776, 7.824, 10.306], [0.986, 6.173, 20.38], [6.234, 9.674, 20.382], [4.849, 7.089, 15.072], [1.031, 4.421, 22.336], [8.76, 2.671, 20.577], [8.762, 6.172, 20.576], [7.566, 10.38, 14.627], [8.069, 7.94, 18.621], [1.595, 10.57, 15.798], [4.526, 5.874, 17.621], [2.747, 7.341, 14.507], [8.935, 9.071, 15.528], [2.152, 0.941, 18.722], [9.09, 4.422, 22.388], [2.65, 6.284, 17.692], [6.231, 2.673, 20.382], [3.842, 7.922, 22.39], [0.878, 7.794, 14.419], [6.739, 9.301, 16.517], [0.98, 2.67, 20.378], [10.235, 2.67, 21.965], [3.839, 4.422, 22.393], [2.976, 8.164, 16.445], [6.281, 4.42, 22.338], [10.238, 9.671, 21.969], [7.722, 0.744, 18.753], [10.235, 6.17, 21.966], [1.034, 0.923, 22.338], [4.902, 9.164, 15.823], [2.399, 4.422, 20.865], [3.512, 9.672, 20.578], [10.335, 1.163, 15.983], [6.234, 6.171, 20.381], [3.995, 10.536, 16.98], [6.233, 2.865, 17.022], [10.096, 2.46, 17.612], [9.092, 0.924, 22.393], [4.986, 9.672, 21.967], [7.649, 0.922, 20.867], [10.406, 10.06, 17.539], [1.978, 9.706, 17.748], [5.458, 5.45, 15.996], [7.343, 5.903, 16.412], [3.509, 2.672, 20.58], [3.513, 6.171, 20.579], [7.928, 2.495, 17.932], [6.282, 0.923, 22.34], [2.398, 0.921, 20.864], [2.422, 3.639, 14.953], [2.379, 5.604, 15.682], [8.761, 9.672, 20.585], [2.4, 7.922, 20.864], [0.694, 2.739, 15.195], [9.092, 7.919, 22.392], [1.033, 7.923, 22.337], [7.648, 4.422, 20.864], [10.027, 6.424, 16.734], [4.673, 1.924, 16.206], [8.499, 6.13, 17.974], [1.46, 2.751, 18.327], [9.629, 7.32, 15.007], [2.207, 7.95, 18.72], [9.509, 0.791, 14.097], [8.797, 6.877, 13.276], [4.572, 3.828, 15.173], [6.386, 9.308, 11.73], [2.915, 7.402, 12.536], [3.129, 8.644, 11.112], [3.302, 1.666, 14.525], [6.026, 2.684, 11.928], [6.564, 8.863, 13.624]]}, "run_times": ["melt and quench of 2 cells with the learned potential PET-MAD, 64 runs (156 atoms): 2,024 to 5,084 s each on 4 vCPUs (AMD EPYC, Intel Xeon).", "r²SCAN relaxation, 128 runs (156 atoms): 91 to 918 s each on 16 vCPUs (AMD EPYC, Intel Xeon).", "HSE06 single point, 4 runs (156 atoms): 401 to 711 s each on 16 vCPUs (AMD EPYC, Intel Xeon)."]}